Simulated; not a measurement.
{"formula": "Ca3Cu2Zn7", "space_group": "R-3m", "property": "electric field gradients and quadrupole couplings", "method": {"name": "r²SCAN", "program": "dft", "known_error": "In our tests on 74 crystals, 83 quadrupole couplings of various elements lay typically 10% from the measured ones, and within 25% four times in five, though small ones can be far off."}, "notes": ["The gradients are for atoms at rest. Vzz is the tensor's principal value of largest size. A coupling is the size of eQVzz/h, for the isotope's tabulated quadrupole moment Q (Stone, IAEA, INDC(NDS)-0833, 2021). A site's number counts its element's sites in the structure's order."], "caution": "Some of these results are doubtful; see the notes after them.", "values": {"sites": {"Ca1": {"Vzz_1e21_V_per_m2": 2.01, "asymmetry": 0.0, "isotope": "43Ca", "quadrupole_coupling_size_MHz": 1.98, "highest_NQR_line_MHz": 0.424}, "Ca2": {"Vzz_1e21_V_per_m2": 0.04}, "Cu": {"Vzz_1e21_V_per_m2": -1.66, "asymmetry": 0.0, "Vzz_axis": "along c", "isotope": "63Cu", "quadrupole_coupling_size_MHz": 8.81, "highest_NQR_line_MHz": 4.41}, "Zn1": {"Vzz_1e21_V_per_m2": 1.18, "asymmetry": 0.0, "isotope": "67Zn", "quadrupole_coupling_size_MHz": 3.47, "highest_NQR_line_MHz": 1.04}, "Zn2": {"Vzz_1e21_V_per_m2": 1.84, "asymmetry": 0.81, "isotope": "67Zn", "quadrupole_coupling_size_MHz": 5.42, "highest_NQR_line_MHz": 1.48}}}, "structure": {"cell": {"a": 5.385, "c": 25.487}, "sites": [["Ca", "3a", 0, 0, 0], ["Ca", "6c", 0, 0, 0.1435], ["Cu", "6c", 0, 0, 0.3335], ["Zn", "3b", 0, 0, 0.5], ["Zn", "18h", 0.1663, 0.8337, 0.2545]], "relaxed_in": "r²SCAN", "starting_structure": "a calculated one from the Alexandria database"}, "ground_state": {"method": "r²SCAN", "program": "dft", "energy_above_hull_meV_per_atom": 31, "magnetic_order": "none"}, "notes_on_the_results": {"notes": ["At Cu, a coarser mesh of k-points changes the gradient by 11%.", "By Löwdin's projections, Cu's d orbitals hold 9.81 electrons, and dxy + dx²−y² − (dxz + dyz)/2 − dz² is +0.02, with z along the axis of Vzz. These counts move charge from anions to cations, so they compare only between sites with like neighbours, and to about 0.03 electron. A positive imbalance makes Vzz more positive, but uneven p orbitals, which aren't counted, often outweigh it.", "At Ca1, Ca2, Zn1 and Zn2, a coarser mesh of k-points may change the gradient by up to a quarter, or by 0.04 × 10²¹ V/m² where it is small.", "At Ca2 the asymmetry comes out as 0.00, and 43Ca's coupling and highest NQR line as 0.035 and 0.007 MHz. Only Vzz is given as a value, and it shows only that the gradient is near zero, since in a metal so small a one may be mostly the k-mesh's noise.", "Where the asymmetry is near 1, Vzz's sign and axis say little."]}, "run_times": {"this_property": ["r²SCAN single point with electric field gradients (12 atoms, 864 k-points): 13 s on 16 vCPUs (AMD EPYC).", "r²SCAN single point with electric field gradients (12 atoms, 500 k-points): 24 s on 4 vCPUs (AMD EPYC).", "r²SCAN single point (12 atoms, 500 k-points): 31 s on 4 vCPUs (AMD EPYC).", "Together these used 7.1 vCPU-minutes."]}}